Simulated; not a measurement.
{"material": "amorphous SiO₂/largely crystalline HfO₂ with an oxide layer of 75% Tb and 25% P", "family": "dipole layers between amorphous silica and largely crystalline hafnia", "design": {"dopant": "Tb", "codopant": "P", "share": 25}, "added_cations_1e14_per_cm2": {"P": 1.81, "Tb": 5.44}, "method": "Learned potentials made this structure. NEP89 quenched the two films, and PET-MAD relaxed them, and then, with every mass set to 25 u, melted the middle of the stack at 5000 K, held it at 3200 K for 4.5 ps, cooled it to 1400 K in 9 ps and then to 100 K, and relaxed it. r²SCAN in our DFT code at 500 eV (PAW, Γ point, dipole correction) then relaxed it for up to 12 steps, towards 0.12 eV/Å. Atoms tagged 0 stayed where the potentials put them, and those tagged 2 moved as one body. The undoped stacks' and crystalline oxides' values were calculated beforehand in our DFT code, with the same PAW files. A threshold shift is the vacuum step of a blank, which is the same stack with a layer of HfO₂, less this stack's. The learned potential is poor for open 4f shells, so it melted Y in place of Tb, and only the DFT relaxation tells the two apart. There Tb is trivalent, with its 4f electrons held in the core, so their levels are left out of the gap. In trials with P alone, no chain of bonds joined the silica to the hafnia in 3 of 16 cells. The shift of such a cell is that of two separate faces with the oxide between them, and not of a bonded gate stack.", "check_against_measurements": "This method missed its check: for six elements, differences between mean shifts were 0.32 V off, where 0.25 was allowed and predicting no change gives 0.44. That supports a large change's direction, and not its size. The other quantities are unchecked. No measured shift was compared for P. No measured shift was compared for Tb.", "limits": "There is no silicon channel, gate metal or fixed charge, and the layer was put at the interface by hand. The potentials have no explicit long-range electrostatics. PET-MAD's energies favour large dipoles more than r²SCAN's do, so it probably exaggerates differences between layers. The slab's free faces can set its gap. The melt's height is fixed by an assumed volume for each oxide, which the added thickness mostly repeats.", "note": "This is one small glass. Its step scatters from glass to glass by 0.6 to 1.2 V, depending on the layer, so only the mean of many is a prediction. A state's shares are as our DFT code divides it among the atoms, and another division would give other shares.", "caution": "Some of these results are doubtful; see the notes after them.", "zero_of_the_shifts": "The blank only adds HfO₂ to HfO₂, which should shift nothing, yet its vacuum step lies 0.26 ± 0.05 V from that of the stack with no layer, for an unknown cause. So the zero of these shifts is unsure by about that much, and those from the blank were mostly more negative than the measured ones.", "threshold_shift_of_all_cells_V": {"mean": -0.314, "standard_error": 0.079, "cells": 126, "mean_from_the_stack_with_no_layer": -0.048}, "r2SCAN": {"vacuum_step_hafnia_less_silica_eV": -0.247, "slab_gap_eV": 4.002, "highest_filled_state_shares": {"O": 0.95, "Si": 0.0, "Hf": 0.05, "Tb": 0.0, "P": 0.0}, "lowest_empty_state_shares": {"O": 0.66, "Si": 0.2, "Hf": 0.06, "Tb": 0.08, "P": 0.0}, "threshold_shift_V": -1.756, "largest_force_left_eV_per_angstrom": 0.448, "dopants": {"P": {"effective_coordination_number": 3.95, "oxygen_bond_angstrom": 1.538, "share_of_its_oxygens_on_Si": 0.0, "share_of_its_oxygens_on_Hf": 0.75}, "Tb": {"effective_coordination_number": 5.41, "oxygen_bond_angstrom": 2.283, "share_of_its_oxygens_on_Si": 0.56, "share_of_its_oxygens_on_Hf": 0.52}}, "Si_O_Si_bridges": 42, "oxygens_on_one_Si": 13, "O_O_bonds": 0}, "structure_from_the_learned_potentials": {"cell_angstrom": [10.5, 10.5, 30.0], "elements": "O O Si O Si Si Si O O O O Si O O O O O O O Si O Si O Si O Si Si O O Si O Si O O O O O Si O O Si O Si Si O O Si O O O O Si Si O O O Si O Si O O O O O O O O Si O Si Si O Hf O O Hf O Hf O O Hf O Hf O O O O O Hf Hf O O Hf O O O O Hf O O Hf O O O O O O O Hf Hf O O O O Hf O Hf O Hf Hf O O Hf Hf Hf O O Hf O O Hf O Hf O O O O Hf O Hf O O O O O O O O O O O O Tb Tb O Tb O O O O P Tb Tb P Tb O", "tags": "0111000110110110100101010110110110111100010001011111101100011000100111012211111112222121122112112121121111221221212222211222112122222111221121211111111111111111111111", "positions_angstrom": [[1.367, 3.552, 9.146], [10.182, 4.956, 10.603], [6.892, 4.862, 9.647], [3.577, 5.252, 13.145], [2.68, 0.043, 7.351], [1.785, 3.06, 7.65], [7.221, 2.867, 6.035], [6.302, 9.34, 11.371], [8.931, 9.998, 11.131], [1.906, 1.447, 7.583], [5.876, 1.974, 12.99], [4.794, 9.362, 11.887], [5.672, 4.278, 8.738], [10.078, 9.786, 16.363], [6.275, 6.763, 13.316], [3.459, 10.0, 8.697], [3.182, 2.523, 13.294], [0.466, 3.497, 6.725], [2.461, 7.602, 8.677], [9.987, 2.326, 12.825], [6.526, 1.433, 5.634], [1.238, 9.967, 16.152], [8.234, 2.994, 7.387], [7.407, 10.274, 10.618], [9.153, 5.465, 6.657], [6.904, 5.717, 12.319], [7.1, 2.677, 11.788], [6.089, 9.77, 6.868], [6.98, 1.291, 10.865], [4.391, 1.834, 12.354], [8.081, 5.749, 8.975], [10.213, 9.0, 10.854], [0.072, 2.395, 11.275], [5.876, 3.805, 6.248], [10.407, 1.085, 13.748], [9.601, 7.487, 10.749], [6.347, 5.903, 10.81], [0.719, 3.724, 10.594], [10.291, 7.312, 7.97], [7.688, 7.738, 7.445], [4.943, 3.433, 7.558], [7.506, 9.009, 13.995], [8.811, 6.591, 7.778], [9.366, 3.856, 6.505], [3.839, 0.305, 6.203], [3.813, 8.465, 10.896], [5.399, 0.698, 6.6], [0.515, 6.366, 12.789], [6.542, 4.17, 12.731], [2.59, 4.257, 15.395], [4.093, 0.341, 11.88], [9.914, 6.172, 11.625], [3.655, 5.281, 14.844], [5.242, 8.067, 8.658], [7.502, 3.633, 10.506], [0.098, 3.607, 13.606], [3.756, 8.474, 9.229], [8.5, 3.417, 5.115], [6.584, 8.789, 8.035], [1.936, 4.264, 11.493], [8.551, 5.822, 12.502], [1.533, 9.385, 7.054], [3.312, 3.668, 7.348], [7.314, 9.8, 9.084], [4.292, 3.116, 11.309], [0.505, 9.265, 9.447], [5.182, 1.82, 7.79], [6.176, 8.143, 14.215], [7.029, 1.408, 15.486], [3.226, 3.92, 12.304], [1.046, 8.33, 8.233], [0.583, 9.062, 12.2], [8.515, 9.618, 23.35], [5.017, 0.553, 24.878], [8.543, 9.39, 21.275], [3.408, 8.284, 20.725], [9.93, 8.887, 18.866], [5.14, 10.401, 18.831], [1.493, 6.305, 17.526], [6.851, 9.376, 19.071], [4.795, 5.37, 19.7], [10.262, 5.486, 23.069], [1.511, 4.366, 23.354], [3.265, 0.23, 23.066], [3.263, 5.477, 23.06], [3.877, 8.807, 18.719], [10.265, 0.235, 23.058], [5.371, 2.809, 16.443], [10.342, 7.618, 17.296], [6.765, 6.953, 24.451], [1.513, 0.552, 24.879], [1.875, 0.89, 16.367], [3.196, 7.359, 17.278], [1.51, 2.994, 24.829], [4.745, 8.77, 13.404], [3.184, 6.831, 15.202], [5.01, 2.995, 24.832], [6.454, 3.335, 14.722], [3.263, 2.951, 22.872], [4.574, 6.036, 17.682], [3.276, 2.677, 20.741], [8.512, 5.805, 24.885], [1.503, 9.403, 14.636], [8.24, 6.962, 20.64], [1.506, 8.919, 21.096], [8.369, 3.87, 17.881], [10.264, 8.208, 22.872], [6.764, 8.207, 22.868], [1.574, 5.145, 19.347], [10.265, 6.956, 24.457], [5.014, 5.804, 24.874], [3.222, 3.976, 19.14], [10.265, 2.959, 22.871], [4.803, 4.118, 21.229], [3.265, 6.95, 24.447], [3.264, 8.203, 22.863], [10.266, 1.702, 24.452], [6.766, 0.234, 23.061], [6.765, 1.7, 24.456], [10.338, 2.625, 20.825], [8.704, 6.533, 17.576], [8.515, 0.552, 24.878], [1.514, 9.617, 23.35], [3.264, 1.7, 24.457], [10.09, 8.16, 20.722], [10.484, 6.389, 19.719], [8.514, 8.247, 24.824], [8.589, 5.334, 19.51], [5.013, 8.245, 24.822], [8.516, 2.994, 24.826], [5.014, 4.362, 23.353], [6.765, 5.482, 23.062], [8.514, 4.369, 23.356], [10.456, 4.037, 16.364], [2.918, 6.559, 19.796], [6.649, 5.362, 19.023], [1.516, 8.246, 24.823], [5.016, 9.616, 23.35], [9.214, 1.333, 20.031], [6.8, 8.326, 20.79], [1.516, 5.804, 24.88], [7.802, 4.613, 15.249], [6.759, 2.955, 22.875], [10.142, 7.395, 15.271], [0.075, 3.682, 18.844], [1.743, 8.801, 17.146], [4.374, 1.35, 19.829], [6.742, 1.296, 18.029], [9.772, 1.847, 17.214], [8.85, 4.17, 21.081], [1.574, 1.678, 20.787], [4.982, 0.302, 16.767], [2.098, 7.841, 13.379], [6.632, 5.955, 16.795], [1.464, 4.275, 21.17], [1.374, 2.543, 15.185], [5.0, 9.533, 21.13], [5.201, 4.918, 15.132], [5.182, 7.027, 20.77], [5.885, 7.754, 15.738], [6.029, 1.432, 16.666], [8.748, 0.194, 18.398], [9.761, 5.368, 14.632], [9.729, 3.316, 17.521], [9.615, 9.489, 14.15], [8.364, 2.445, 12.796]]}, "structure_after_r2SCAN": {"cell_angstrom": [10.5, 10.5, 30.0], "elements": "O O Si O Si Si Si O O O O Si O O O O O O O Si O Si O Si O Si Si O O Si O Si O O O O O Si O O Si O Si Si O O Si O O O O Si Si O O O Si O Si O O O O O O O O Si O Si Si O Hf O O Hf O Hf O O Hf O Hf O O O O O Hf Hf O O Hf O O O O Hf O O Hf O O O O O O O Hf Hf O O O O Hf O Hf O Hf Hf O O Hf Hf Hf O O Hf O O Hf O Hf O O O O Hf O Hf O O O O O O O O O O O O Tb Tb O Tb O O O O P Tb Tb P Tb O", "tags": "0111000110110110100101010110110110111100010001011111101100011000100111012211111112222121122112112121121111221221212222211222112122222111221121211111111111111111111111", "positions_angstrom": [[1.367, 3.552, 9.146], [10.22, 4.994, 10.529], [6.895, 4.867, 9.651], [3.875, 5.103, 12.962], [2.68, 0.043, 7.351], [1.785, 3.06, 7.65], [7.221, 2.867, 6.035], [6.391, 9.309, 11.384], [8.965, 10.045, 11.097], [1.906, 1.447, 7.583], [5.921, 1.932, 12.943], [4.876, 9.284, 11.888], [5.672, 4.278, 8.738], [10.457, 9.686, 16.347], [6.363, 6.722, 13.386], [3.459, 10.0, 8.697], [3.233, 2.44, 13.154], [0.466, 3.497, 6.725], [2.461, 7.602, 8.677], [9.994, 2.4, 12.8], [6.526, 1.433, 5.634], [1.587, 10.05, 16.07], [8.234, 2.994, 7.387], [7.439, 10.278, 10.608], [9.153, 5.465, 6.657], [6.943, 5.698, 12.324], [7.12, 2.685, 11.743], [6.089, 9.77, 6.868], [7.003, 1.296, 10.83], [4.464, 1.74, 12.273], [8.081, 5.749, 8.975], [10.213, 9.008, 10.866], [0.03, 2.433, 11.237], [5.876, 3.805, 6.248], [10.412, 1.143, 13.688], [9.579, 7.511, 10.728], [6.356, 5.897, 10.82], [0.727, 3.747, 10.589], [10.291, 7.312, 7.97], [7.688, 7.738, 7.445], [4.943, 3.433, 7.558], [7.656, 8.892, 14.136], [8.811, 6.591, 7.778], [9.366, 3.856, 6.505], [3.839, 0.305, 6.203], [3.888, 8.419, 10.88], [5.399, 0.698, 6.6], [0.572, 6.342, 12.675], [6.583, 4.138, 12.677], [2.807, 4.199, 15.188], [4.157, 0.247, 11.846], [9.924, 6.182, 11.584], [3.92, 5.178, 14.646], [5.242, 8.067, 8.658], [7.533, 3.622, 10.453], [0.163, 3.653, 13.544], [3.756, 8.474, 9.229], [8.5, 3.417, 5.115], [6.584, 8.789, 8.035], [1.994, 4.224, 11.46], [8.581, 5.805, 12.458], [1.533, 9.385, 7.054], [3.312, 3.668, 7.348], [7.314, 9.8, 9.084], [4.355, 2.976, 11.169], [0.505, 9.265, 9.447], [5.182, 1.82, 7.79], [6.26, 8.121, 14.247], [7.323, 1.28, 15.368], [3.333, 3.839, 12.16], [1.046, 8.33, 8.233], [0.549, 9.066, 12.226], [9.027, 9.496, 23.2], [5.529, 0.431, 24.727], [9.066, 9.246, 21.079], [3.882, 8.14, 20.599], [10.516, 8.757, 18.755], [5.627, 10.262, 18.819], [2.145, 6.342, 17.41], [7.339, 9.155, 18.91], [5.267, 5.299, 19.586], [10.775, 5.364, 22.918], [2.023, 4.245, 23.204], [3.777, 0.108, 22.915], [3.776, 5.355, 22.909], [4.324, 8.701, 18.602], [10.777, 0.113, 22.907], [5.841, 2.749, 16.486], [10.95, 7.546, 17.177], [7.277, 6.831, 24.3], [2.025, 0.43, 24.728], [2.076, 0.99, 16.465], [3.878, 7.452, 16.912], [2.022, 2.872, 24.678], [4.907, 8.776, 13.428], [3.503, 6.737, 14.945], [5.522, 2.873, 24.682], [6.731, 3.228, 14.649], [3.775, 2.829, 22.722], [4.96, 5.968, 17.618], [3.759, 2.592, 20.59], [9.024, 5.684, 24.734], [1.744, 9.814, 14.467], [8.798, 6.794, 20.614], [1.995, 8.779, 20.962], [8.751, 3.914, 17.759], [10.776, 8.086, 22.721], [7.276, 8.085, 22.717], [2.104, 5.031, 19.1], [10.777, 6.834, 24.306], [5.526, 5.682, 24.723], [3.713, 3.849, 18.951], [10.777, 2.837, 22.72], [5.31, 3.997, 21.064], [3.777, 6.828, 24.297], [3.776, 8.081, 22.713], [10.778, 1.58, 24.302], [7.278, 0.112, 22.91], [7.277, 1.578, 24.305], [10.889, 2.484, 20.696], [9.254, 6.539, 16.832], [9.028, 0.43, 24.728], [2.026, 9.495, 23.199], [3.777, 1.578, 24.306], [10.591, 7.994, 20.597], [10.885, 6.249, 19.351], [9.026, 8.125, 24.674], [9.084, 5.16, 19.478], [5.526, 8.123, 24.671], [9.028, 2.872, 24.676], [5.526, 4.24, 23.203], [7.277, 5.36, 22.912], [9.027, 4.247, 23.206], [10.805, 3.934, 16.267], [3.364, 6.345, 19.902], [7.16, 5.493, 18.89], [2.029, 8.124, 24.672], [5.528, 9.494, 23.199], [9.67, 1.245, 19.964], [7.304, 8.135, 20.652], [2.028, 5.683, 24.729], [8.043, 4.532, 15.133], [7.271, 2.833, 22.725], [10.994, 7.437, 15.041], [0.458, 3.542, 18.72], [2.292, 8.797, 16.799], [4.889, 1.258, 19.758], [7.193, 1.126, 17.945], [9.949, 1.773, 17.103], [9.308, 4.029, 20.989], [2.09, 1.522, 20.638], [5.341, 0.239, 16.743], [2.016, 7.847, 13.538], [7.019, 5.876, 16.678], [1.935, 4.155, 20.957], [1.602, 2.45, 14.997], [5.532, 9.406, 20.946], [5.428, 4.79, 15.07], [5.667, 6.908, 20.691], [5.842, 7.756, 15.782], [6.422, 1.326, 16.628], [9.201, 0.03, 18.371], [10.001, 5.444, 14.708], [10.066, 3.226, 17.418], [9.759, 9.59, 14.182], [8.362, 2.469, 12.798]]}, "notes_on_the_results": {"known_limit": "Where our DFT code holds a lanthanide's 4f shell in the core, it uses pslibrary's PAW files with an added f projector. That projector was set by agreement with VASP, so a repeat in VASP isn't wholly independent. "}, "run_times": ["melt and quench of 2 cells with the learned potential PET-MAD, 64 runs (166 atoms): 2,420 to 5,360 s each on 4 vCPUs (AMD EPYC, Intel Xeon).", "r²SCAN relaxation in our DFT code, 128 runs (166 atoms): 146 to 1,028 s each on 16 vCPUs (AMD EPYC, Intel Xeon).", "HSE06 single point in our DFT code, 4 runs (166 atoms): 544 to 955 s each on 16 vCPUs (AMD EPYC, Intel Xeon)."]}